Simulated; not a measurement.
{"formula": "Pb2As2S5", "space_group": "P2_1", "property": "electric field gradients and quadrupole couplings", "method": {"name": "r²SCAN", "program": "dft", "known_error": "In our tests on 74 crystals, 83 quadrupole couplings of various elements lay typically 10% from the measured ones, and within 25% four times in five, though small ones can be far off."}, "notes": ["The gradients are for atoms at rest. Vzz is the tensor's principal value of largest size. A coupling is the size of eQVzz/h, for the isotope's tabulated quadrupole moment Q (Stone, IAEA, INDC(NDS)-0833, 2021). A site's number counts its element's sites in the structure's order.", "Spin–orbit coupling is left out, which can move the gradients at and beside Pb. In our tests it moved some heavy elements' by next to nothing, and Bi's in Bi₂Se₃ by over half.", "The remaining notes are on the crystal's structure and ground state.", "Without spin–orbit coupling, the gap in r²SCAN of a compound of Pb, Bi or Po can be far wider than the real one, as it is in PbTe and Bi₂Te₃.", "With spin–orbit coupling a gap in r²SCAN is usually too narrow, so it needn't be nearer the real one than the gap without."], "caution": "Some of these results are doubtful; see the notes after them.", "values": {"sites": {"Pb1": {"Vzz_1e21_V_per_m2": 16.9, "asymmetry": 0.61}, "Pb2": {"Vzz_1e21_V_per_m2": -10.4, "asymmetry": 0.67}, "Pb3": {"Vzz_1e21_V_per_m2": -7.14, "asymmetry": 0.86}, "Pb4": {"Vzz_1e21_V_per_m2": -16.4, "asymmetry": 0.51}, "Pb5": {"Vzz_1e21_V_per_m2": -7.19, "asymmetry": 0.91}, "Pb6": {"Vzz_1e21_V_per_m2": -26.8, "asymmetry": 0.25}, "Pb7": {"Vzz_1e21_V_per_m2": -8.03, "asymmetry": 0.79}, "Pb8": {"Vzz_1e21_V_per_m2": 13.8, "asymmetry": 0.15}, "As1": {"Vzz_1e21_V_per_m2": -20.0, "asymmetry": 0.28, "Vzz_axis": "at 36° to its shortest bond (to S)", "isotope": "75As", "quadrupole_coupling_size_MHz": 150, "highest_NQR_line_MHz": 76.1}, "As2": {"Vzz_1e21_V_per_m2": -20.6, "asymmetry": 0.49, "Vzz_axis": "at 44° to its shortest bond (to S)", "isotope": "75As", "quadrupole_coupling_size_MHz": 155, "highest_NQR_line_MHz": 80.7}, "As3": {"Vzz_1e21_V_per_m2": -19.8, "asymmetry": 0.57, "Vzz_axis": "at 47° to its shortest bond (to S)", "isotope": "75As", "quadrupole_coupling_size_MHz": 149, "highest_NQR_line_MHz": 78.5}, "As4": {"Vzz_1e21_V_per_m2": -16.9, "asymmetry": 0.41, "Vzz_axis": "at 39° to its shortest bond (to S)", "isotope": "75As", "quadrupole_coupling_size_MHz": 127, "highest_NQR_line_MHz": 65.1}, "As5": {"Vzz_1e21_V_per_m2": -16.9, "asymmetry": 0.16, "Vzz_axis": "at 49° to its shortest bond (to S)", "isotope": "75As", "quadrupole_coupling_size_MHz": 127, "highest_NQR_line_MHz": 63.9}, "As6": {"Vzz_1e21_V_per_m2": -19.0, "asymmetry": 0.37, "Vzz_axis": "at 52° to its shortest bond (to S)", "isotope": "75As", "quadrupole_coupling_size_MHz": 143, "highest_NQR_line_MHz": 73.2}, "As7": {"Vzz_1e21_V_per_m2": -19.2, "asymmetry": 0.44, "Vzz_axis": "at 48° to its shortest bond (to S)", "isotope": "75As", "quadrupole_coupling_size_MHz": 145, "highest_NQR_line_MHz": 74.7}, "As8": {"Vzz_1e21_V_per_m2": -19.1, "asymmetry": 0.26, "Vzz_axis": "at 47° to its shortest bond (to S)", "isotope": "75As", "quadrupole_coupling_size_MHz": 143, "highest_NQR_line_MHz": 72.5}, "S1": {"Vzz_1e21_V_per_m2": 13.9, "asymmetry": 0.29, "isotope": "33S", "quadrupole_coupling_size_MHz": 23.3, "highest_NQR_line_MHz": 11.8}, "S2": {"Vzz_1e21_V_per_m2": 12.6, "asymmetry": 0.19, "isotope": "33S", "quadrupole_coupling_size_MHz": 21.1, "highest_NQR_line_MHz": 10.6}, "S3": {"Vzz_1e21_V_per_m2": 13.6, "asymmetry": 0.26, "isotope": "33S", "quadrupole_coupling_size_MHz": 22.8, "highest_NQR_line_MHz": 11.5}, "S4": {"Vzz_1e21_V_per_m2": 13.5, "asymmetry": 0.4, "isotope": "33S", "quadrupole_coupling_size_MHz": 22.7, "highest_NQR_line_MHz": 11.6}, "S5": {"Vzz_1e21_V_per_m2": -12.9, "asymmetry": 0.82, "isotope": "33S", "quadrupole_coupling_size_MHz": 21.7, "highest_NQR_line_MHz": 12.0}, "S6": {"Vzz_1e21_V_per_m2": 16.1, "asymmetry": 0.37, "isotope": "33S", "quadrupole_coupling_size_MHz": 27.0, "highest_NQR_line_MHz": 13.8}, "S7": {"Vzz_1e21_V_per_m2": 14.2, "asymmetry": 0.29, "isotope": "33S", "quadrupole_coupling_size_MHz": 23.9, "highest_NQR_line_MHz": 12.1}, "S8": {"Vzz_1e21_V_per_m2": -16.4, "asymmetry": 0.47, "isotope": "33S", "quadrupole_coupling_size_MHz": 27.6, "highest_NQR_line_MHz": 14.3}, "S9": {"Vzz_1e21_V_per_m2": 14.4, "asymmetry": 0.33, "isotope": "33S", "quadrupole_coupling_size_MHz": 24.1, "highest_NQR_line_MHz": 12.3}, "S10": {"Vzz_1e21_V_per_m2": 12.2, "asymmetry": 0.13, "isotope": "33S", "quadrupole_coupling_size_MHz": 20.5, "highest_NQR_line_MHz": 10.3}, "S11": {"Vzz_1e21_V_per_m2": -14.4, "asymmetry": 0.42, "isotope": "33S", "quadrupole_coupling_size_MHz": 24.1, "highest_NQR_line_MHz": 12.4}, "S12": {"Vzz_1e21_V_per_m2": -15.2, "asymmetry": 0.54, "isotope": "33S", "quadrupole_coupling_size_MHz": 25.4, "highest_NQR_line_MHz": 13.3}, "S13": {"Vzz_1e21_V_per_m2": 12.2, "asymmetry": 0.13, "isotope": "33S", "quadrupole_coupling_size_MHz": 20.4, "highest_NQR_line_MHz": 10.2}, "S14": {"Vzz_1e21_V_per_m2": 13.3, "asymmetry": 0.29, "isotope": "33S", "quadrupole_coupling_size_MHz": 22.3, "highest_NQR_line_MHz": 11.3}, "S15": {"Vzz_1e21_V_per_m2": -15.7, "asymmetry": 0.62, "isotope": "33S", "quadrupole_coupling_size_MHz": 26.3, "highest_NQR_line_MHz": 14.0}, "S16": {"Vzz_1e21_V_per_m2": 15.7, "asymmetry": 0.57, "isotope": "33S", "quadrupole_coupling_size_MHz": 26.4, "highest_NQR_line_MHz": 13.9}, "S17": {"Vzz_1e21_V_per_m2": 12.4, "asymmetry": 0.12, "isotope": "33S", "quadrupole_coupling_size_MHz": 20.8, "highest_NQR_line_MHz": 10.4}, "S18": {"Vzz_1e21_V_per_m2": -2.44, "asymmetry": 0.37, "isotope": "33S", "quadrupole_coupling_size_MHz": 4.09, "highest_NQR_line_MHz": 2.09}, "S19": {"Vzz_1e21_V_per_m2": 11.3, "asymmetry": 0.06, "isotope": "33S", "quadrupole_coupling_size_MHz": 19.0, "highest_NQR_line_MHz": 9.48}, "S20": {"Vzz_1e21_V_per_m2": 11.4, "asymmetry": 0.47, "isotope": "33S", "quadrupole_coupling_size_MHz": 19.2, "highest_NQR_line_MHz": 9.92}}}, "structure": {"cell": {"a": 8.118, "b": 25.995, "c": 8.482, "beta": 89.49}, "sites": [["Pb", "2a", 0.0399, 0, 0.3595], ["Pb", "2a", 0.0278, 0.9972, 0.8562], ["Pb", "2a", 0.1919, 0.2261, 0.38], ["Pb", "2a", 0.2164, 0.23, 0.9055], ["Pb", "2a", 0.3138, 0.377, 0.6402], ["Pb", "2a", 0.348, 0.7566, 0.8519], ["Pb", "2a", 0.447, 0.5988, 0.6016], ["Pb", "2a", 0.489, 0.5979, 0.0967], ["As", "2a", 0.0592, 0.6438, 0.3196], ["As", "2a", 0.0687, 0.6356, 0.8674], ["As", "2a", 0.1055, 0.8549, 0.5385], ["As", "2a", 0.1042, 0.8657, 0.1245], ["As", "2a", 0.292, 0.3465, 0.14], ["As", "2a", 0.3722, 0.7349, 0.379], ["As", "2a", 0.4326, 0.9619, 0.6129], ["As", "2a", 0.4408, 0.9523, 0.0478], ["S", "2a", 0.0472, 0.3031, 0.6151], ["S", "2a", 0.0623, 0.2981, 0.1424], ["S", "2a", 0.0775, 0.4166, 0.4051], ["S", "2a", 0.1069, 0.421, 0.8773], ["S", "2a", 0.083, 0.1134, 0.9023], ["S", "2a", 0.0976, 0.1116, 0.3186], ["S", "2a", 0.2155, 0.5751, 0.3566], ["S", "2a", 0.232, 0.6956, 0.1726], ["S", "2a", 0.2382, 0.6979, 0.5805], ["S", "2a", 0.2476, 0.5689, 0.869], ["S", "2a", 0.2527, 0.8994, 0.3344], ["S", "2a", 0.2543, 0.9035, 0.9129], ["S", "2a", 0.2573, 0.0294, 0.6174], ["S", "2a", 0.286, 0.022, 0.0953], ["S", "2a", 0.4105, 0.4829, 0.1658], ["S", "2a", 0.4015, 0.4872, 0.5787], ["S", "2a", 0.4004, 0.1852, 0.6337], ["S", "2a", 0.4181, 0.183, 0.1233], ["S", "2a", 0.4314, 0.312, 0.9231], ["S", "2a", 0.4348, 0.3078, 0.3454]], "relaxed_in": "r²SCAN", "starting_structure": "a measured one from the Crystallography Open Database"}, "ground_state": {"method": "r²SCAN", "program": "dft", "energy_above_hull_meV_per_atom": 0, "magnetic_order": "none"}, "notes_on_the_results": {"notes": ["By Löwdin's projections, As1's p orbital along the axis of Vzz holds 1.10 electrons, and the two across it 0.82 each on average; As2's p orbital along the axis of Vzz holds 1.14 electrons, and the two across it 0.84 each on average; As3's p orbital along the axis of Vzz holds 1.12 electrons, and the two across it 0.81 each on average. These counts move charge from anions to cations, so they compare only between sites with like neighbours, and to about 0.03 electron. In our tests such counts followed large changes of a gradient, but not always those of about 10%.", "We haven't compared a gradient at Pb1, Pb2, Pb3, Pb4, Pb5, Pb6, Pb7 and Pb8 with measurement, so the known error doesn't cover it.", "Where the asymmetry is near 1, Vzz's sign and axis say little.", "The remaining notes are on the crystal's structure and ground state.", "Its volume ends 5% larger than in the measured structure from which it began, which is beyond the usual error.", "The ground state's band edges weren't searched for again with spin–orbit coupling, so its gap with that may be too wide."]}, "run_times": {"this_property": ["r²SCAN single point with electric field gradients (72 atoms, 24 k-points): 4.3 min on 16 vCPUs (Intel Xeon).", "r²SCAN single point (72 atoms, 24 k-points): 5.6 min on 16 vCPUs (Intel Xeon).", "Together these used 2.6 vCPU-hours."]}}